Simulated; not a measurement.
{"material": "amorphous SiO₂/largely crystalline HfO₂ with an oxide layer of 50% Ac and 50% Sn", "family": "dipole layers between amorphous silica and largely crystalline hafnia", "design": {"dopant": "Ac", "codopant": "Sn", "share": 50}, "added_cations_1e14_per_cm2": {"Ac": 3.63, "Sn": 3.63}, "method": "Learned potentials made this structure. NEP89 quenched the two films, and PET-MAD relaxed them, and then, with every mass set to 25 u, melted the middle of the stack at 5000 K, held it at 3200 K for 4.5 ps, cooled it to 1400 K in 9 ps and then to 100 K, and relaxed it. r²SCAN at 500 eV (PAW, Γ point, dipole correction) then relaxed it for up to 12 steps, towards 0.12 eV/Å. Atoms tagged 0 stayed where the potentials put them, and those tagged 2 moved as one body. The undoped stacks' and crystalline oxides' values were calculated beforehand in the DFT code, with the same PAW files. A threshold shift is the vacuum step of a blank, which is the same stack with a layer of HfO₂, less this stack's.", "check_against_measurements": "This method missed its check: for six elements, differences between mean shifts were 0.32 V off, where 0.25 was allowed and predicting no change gives 0.44. That supports a large change's direction, and not its size. The other quantities are unchecked. No measured shift was compared for Ac. No measured shift was compared for Sn.", "limits": "There is no silicon channel, gate metal or fixed charge, and the layer was put at the interface by hand. The potentials have no explicit long-range electrostatics. PET-MAD's energies favour large dipoles more than r²SCAN's do, so it probably exaggerates differences between layers. The slab's free faces can set its gap. The melt's height is fixed by an assumed volume for each oxide, which the added thickness mostly repeats.", "note": "This is one small glass. Its step scatters from glass to glass by 0.6 to 1.2 V, depending on the layer, so only the mean of many is a prediction. A state's shares are as the DFT code divides it among the atoms, and another division would give other shares.", "zero_of_the_shifts": "The blank only adds HfO₂ to HfO₂, which should shift nothing, yet its vacuum step lies 0.26 ± 0.05 V from that of the stack with no layer, for an unknown cause. So the zero of these shifts is unsure by about that much, and those from the blank were mostly more negative than the measured ones.", "threshold_shift_of_all_cells_V": {"mean": -0.503, "standard_error": 0.077, "cells": 111, "mean_from_the_stack_with_no_layer": -0.244}, "r2SCAN": {"vacuum_step_hafnia_less_silica_eV": -0.434, "slab_gap_eV": 3.239, "highest_filled_state_shares": {"O": 0.95, "Si": 0.0, "Hf": 0.05, "Ac": 0.0, "Sn": 0.0}, "lowest_empty_state_shares": {"O": 0.56, "Si": 0.04, "Hf": 0.03, "Ac": 0.02, "Sn": 0.34}, "threshold_shift_V": -1.493, "largest_force_left_eV_per_angstrom": 0.128, "dopants": {"Ac": {"effective_coordination_number": 5.44, "oxygen_bond_angstrom": 2.523, "share_of_its_oxygens_on_Si": 0.32, "share_of_its_oxygens_on_Hf": 0.47}, "Sn": {"effective_coordination_number": 5.12, "oxygen_bond_angstrom": 2.043, "share_of_its_oxygens_on_Si": 0.28, "share_of_its_oxygens_on_Hf": 0.56}}, "Si_O_Si_bridges": 44, "oxygens_on_one_Si": 8, "O_O_bonds": 0}, "structure_from_the_learned_potentials": {"cell_angstrom": [10.5, 10.5, 30.0], "elements": "O O O O Si O O Si Si Si O O Si O O O O Si Si O O O O O Si Si O Si O O O O O Si Si Si O Si Si Si Si O O O O O O Si O O O O O O O O O O Si Si Si O O Si O O Si O O O Si O O O O O Hf O O Hf O O O O Hf O O O O O O O Hf O Hf O Hf O O Hf O O Hf Hf Hf Hf O Hf Hf O O Hf O O Hf O O O O O O Hf Hf O Hf O O O O O Hf Hf Hf O O Hf O Hf O O Hf O O O Ac O Sn O O O O O O O Sn O O Sn Ac Ac Ac O Sn O O O", "tags": "1011010000011000100100010110010101111111100011011001010111101110100100012111122221221221111122111222111211122112121221212111211212122222122112221111111111111111111111", "positions_angstrom": [[2.453, 6.597, 10.685], [8.428, 9.501, 7.628], [1.257, 2.512, 9.812], [1.127, 9.473, 13.062], [6.46, 1.243, 6.152], [6.176, 9.459, 12.257], [7.334, 5.438, 5.869], [0.918, 10.482, 6.666], [5.293, 10.36, 8.397], [8.407, 6.592, 6.327], [3.147, 2.494, 6.235], [7.351, 6.033, 13.278], [5.915, 8.846, 10.771], [2.041, 4.934, 6.205], [6.105, 4.55, 8.118], [6.341, 0.931, 7.744], [5.215, 10.136, 9.994], [0.314, 2.493, 8.479], [7.405, 8.448, 8.324], [1.771, 9.956, 10.416], [0.814, 1.424, 7.388], [8.409, 8.034, 5.497], [5.873, 8.886, 7.935], [4.64, 5.137, 10.376], [0.693, 5.272, 7.073], [5.064, 0.055, 12.761], [5.4, 1.536, 12.17], [3.574, 0.929, 6.28], [9.287, 2.164, 8.872], [5.338, 2.723, 9.84], [3.861, 0.274, 7.756], [3.624, 9.915, 12.344], [2.281, 0.068, 5.768], [0.545, 9.433, 9.475], [4.228, 5.164, 14.348], [0.056, 4.997, 12.273], [3.911, 5.907, 12.841], [1.007, 6.514, 9.892], [9.057, 1.253, 10.208], [7.586, 4.437, 13.041], [2.066, 10.229, 11.999], [7.872, 6.982, 7.819], [10.147, 10.115, 5.718], [5.003, 0.852, 5.482], [2.729, 5.379, 18.602], [0.243, 7.932, 9.948], [0.218, 3.897, 7.738], [6.29, 2.36, 11.1], [1.893, 1.343, 12.207], [9.927, 5.966, 6.302], [1.153, 6.205, 8.3], [4.889, 7.613, 10.955], [7.592, 0.254, 5.492], [2.807, 5.36, 15.135], [3.555, 4.084, 8.246], [7.511, 1.37, 10.638], [5.375, 6.021, 15.09], [6.807, 3.746, 11.77], [0.957, 2.386, 11.411], [6.264, 4.364, 6.487], [3.967, 6.309, 11.233], [9.717, 10.311, 9.858], [0.049, 5.482, 10.701], [4.898, 4.13, 9.159], [9.922, 1.798, 11.502], [6.743, 2.852, 6.037], [3.355, 4.049, 6.62], [1.126, 3.748, 12.241], [0.94, 9.397, 7.87], [4.732, 4.597, 5.932], [8.635, 9.6, 6.019], [7.285, 8.465, 9.967], [4.559, 9.603, 22.703], [6.181, 8.238, 16.454], [8.32, 8.659, 18.35], [6.05, 0.915, 20.33], [9.805, 4.42, 19.421], [7.328, 0.856, 24.462], [2.03, 9.601, 22.497], [0.788, 2.603, 24.085], [7.327, 7.859, 24.474], [9.317, 0.386, 17.212], [7.327, 4.352, 24.469], [4.884, 4.357, 24.511], [4.698, 1.13, 18.697], [4.884, 7.851, 24.514], [4.563, 2.605, 22.698], [8.248, 7.868, 20.903], [8.46, 4.307, 20.939], [10.29, 4.886, 17.441], [8.563, 2.71, 18.906], [5.832, 2.92, 18.689], [6.033, 2.604, 24.091], [9.806, 9.602, 22.706], [4.491, 4.43, 19.204], [0.16, 6.5, 19.43], [7.074, 2.718, 20.352], [4.886, 0.855, 24.514], [7.279, 6.112, 22.513], [6.031, 9.603, 24.094], [3.328, 7.932, 16.863], [5.413, 6.138, 18.584], [9.916, 0.951, 19.075], [0.782, 6.104, 24.087], [1.935, 2.609, 20.408], [2.154, 9.818, 20.41], [3.347, 0.924, 20.791], [3.444, 7.853, 22.982], [6.027, 6.104, 24.094], [0.779, 4.306, 20.746], [0.48, 6.134, 13.29], [8.692, 7.855, 22.996], [8.258, 8.922, 15.055], [7.277, 9.605, 22.509], [6.964, 6.292, 20.337], [4.562, 6.105, 22.695], [10.14, 4.357, 24.516], [8.395, 6.206, 16.179], [2.081, 7.856, 24.461], [3.294, 4.372, 20.879], [9.808, 6.107, 22.701], [1.897, 6.038, 20.313], [7.205, 9.531, 20.228], [5.951, 4.495, 20.641], [3.448, 4.354, 22.979], [6.097, 10.035, 18.236], [0.51, 7.789, 16.602], [2.034, 2.606, 22.497], [5.806, 8.078, 20.053], [2.081, 4.35, 24.454], [4.967, 8.069, 18.034], [3.449, 0.854, 22.98], [8.695, 4.355, 22.994], [10.141, 0.855, 24.514], [9.81, 2.607, 22.702], [0.786, 9.601, 24.086], [0.809, 0.907, 20.639], [8.698, 0.854, 22.991], [2.081, 0.851, 24.45], [2.769, 7.866, 20.709], [9.48, 7.027, 17.744], [2.031, 6.11, 22.501], [10.138, 7.852, 24.518], [7.283, 2.609, 22.508], [10.15, 0.531, 14.754], [9.168, 4.282, 12.717], [1.86, 9.186, 17.32], [5.11, 0.273, 14.34], [7.294, 1.277, 15.885], [7.213, 3.491, 14.338], [8.591, 0.643, 20.589], [3.244, 2.688, 18.822], [3.437, 9.828, 18.677], [0.739, 9.653, 18.91], [7.108, 7.114, 14.983], [8.196, 5.738, 18.856], [0.561, 2.638, 18.781], [5.561, 2.032, 15.114], [8.397, 3.644, 16.459], [1.819, 7.495, 14.467], [1.802, 3.708, 16.67], [4.441, 3.539, 14.382], [7.549, 9.854, 16.751], [10.42, 2.707, 15.562], [1.56, 10.441, 15.879], [4.507, 1.646, 16.752]]}, "structure_after_r2SCAN": {"cell_angstrom": [10.5, 10.5, 30.0], "elements": "O O O O Si O O Si Si Si O O Si O O O O Si Si O O O O O Si Si O Si O O O O O Si Si Si O Si Si Si Si O O O O O O Si O O O O O O O O O O Si Si Si O O Si O O Si O O O Si O O O O O Hf O O Hf O O O O Hf O O O O O O O Hf O Hf O Hf O O Hf O O Hf Hf Hf Hf O Hf Hf O O Hf O O Hf O O O O O O Hf Hf O Hf O O O O O Hf Hf Hf O O Hf O Hf O O Hf O O O Ac O Sn O O O O O O O Sn O O Sn Ac Ac Ac O Sn O O O", "tags": "1011010000011000100100010110010101111111100011011001010111101110100100012111122221221221111122111222111211122112121221212111211212122222122112221111111111111111111111", "positions_angstrom": [[2.459, 6.655, 10.595], [8.428, 9.501, 7.628], [1.256, 2.548, 9.796], [1.186, 9.579, 12.947], [6.46, 1.243, 6.152], [6.179, 9.44, 12.259], [7.334, 5.438, 5.869], [0.918, 10.482, 6.666], [5.293, 10.36, 8.397], [8.407, 6.592, 6.327], [3.147, 2.494, 6.235], [7.226, 6.243, 12.867], [5.947, 8.876, 10.747], [2.041, 4.934, 6.205], [6.105, 4.55, 8.118], [6.341, 0.931, 7.744], [5.276, 10.194, 9.993], [0.314, 2.493, 8.479], [7.405, 8.448, 8.324], [1.815, 10.033, 10.332], [0.814, 1.424, 7.388], [8.409, 8.034, 5.497], [5.873, 8.886, 7.935], [4.643, 5.158, 10.344], [0.693, 5.272, 7.073], [5.093, 0.083, 12.739], [5.531, 1.582, 12.19], [3.574, 0.929, 6.28], [9.287, 2.164, 8.872], [5.283, 2.688, 9.803], [3.861, 0.274, 7.756], [3.68, 9.984, 12.212], [2.281, 0.068, 5.768], [0.563, 9.458, 9.471], [4.305, 5.291, 14.161], [0.023, 5.077, 12.214], [3.929, 6.084, 12.708], [0.996, 6.544, 9.869], [9.074, 1.258, 10.204], [7.5, 4.644, 12.762], [2.13, 10.33, 11.904], [7.872, 6.982, 7.819], [10.147, 10.115, 5.718], [5.003, 0.852, 5.482], [3.098, 6.023, 18.175], [0.254, 7.969, 9.955], [0.218, 3.897, 7.738], [6.322, 2.378, 11.01], [1.96, 1.441, 12.135], [9.927, 5.966, 6.302], [1.153, 6.205, 8.3], [4.885, 7.675, 10.785], [7.592, 0.254, 5.492], [2.943, 5.478, 15.011], [3.555, 4.084, 8.246], [7.522, 1.348, 10.594], [5.48, 6.148, 14.858], [6.859, 3.822, 11.49], [0.959, 2.458, 11.394], [6.264, 4.364, 6.487], [3.974, 6.388, 11.114], [9.734, 10.321, 9.862], [0.034, 5.502, 10.627], [4.898, 4.13, 9.159], [9.936, 1.817, 11.499], [6.743, 2.852, 6.037], [3.355, 4.049, 6.62], [1.089, 3.823, 12.203], [0.94, 9.397, 7.87], [4.732, 4.597, 5.932], [8.635, 9.6, 6.019], [7.324, 8.495, 9.96], [4.822, 10.093, 22.188], [6.168, 8.561, 16.027], [8.389, 8.926, 17.826], [6.314, 1.403, 19.872], [10.074, 4.89, 18.857], [7.591, 1.347, 23.947], [2.293, 10.092, 21.982], [1.051, 3.094, 23.57], [7.59, 8.35, 23.959], [9.332, 0.731, 16.874], [7.59, 4.842, 23.954], [5.147, 4.848, 23.996], [4.907, 1.587, 18.348], [5.147, 8.342, 23.999], [4.826, 3.096, 22.183], [8.505, 8.35, 20.395], [8.737, 4.781, 20.425], [10.475, 5.315, 16.884], [8.815, 3.164, 18.418], [6.061, 3.368, 18.209], [6.296, 3.094, 23.576], [10.069, 10.093, 22.19], [4.729, 4.921, 18.719], [0.413, 6.969, 18.836], [7.332, 3.229, 19.848], [5.149, 1.346, 23.999], [7.542, 6.602, 21.998], [6.294, 10.093, 23.58], [3.387, 8.381, 16.452], [5.712, 6.637, 18.172], [10.127, 1.398, 18.616], [1.045, 6.594, 23.572], [2.153, 3.11, 19.904], [2.359, 10.304, 19.919], [3.607, 1.403, 20.263], [3.708, 8.344, 22.467], [6.29, 6.595, 23.58], [1.036, 4.8, 20.198], [0.464, 6.236, 13.176], [8.955, 8.346, 22.481], [8.251, 9.166, 14.615], [7.54, 10.095, 21.994], [7.216, 6.775, 19.822], [4.824, 6.596, 22.18], [10.403, 4.848, 24.001], [8.504, 6.524, 15.666], [2.344, 8.347, 23.946], [3.541, 4.847, 20.382], [10.071, 6.598, 22.186], [2.13, 6.547, 19.786], [7.421, 9.977, 19.753], [6.206, 4.976, 20.15], [3.71, 4.845, 22.464], [6.215, 10.428, 17.816], [0.532, 8.532, 16.054], [2.297, 3.096, 21.982], [5.993, 8.564, 19.675], [2.344, 4.841, 23.939], [5.042, 8.494, 17.673], [3.712, 1.344, 22.465], [8.958, 4.846, 22.479], [10.404, 1.346, 23.999], [10.073, 3.098, 22.187], [1.049, 10.092, 23.571], [1.047, 1.404, 20.178], [8.961, 1.345, 22.476], [2.344, 1.342, 23.935], [3.023, 8.366, 20.195], [9.655, 7.382, 17.166], [2.294, 6.6, 21.986], [10.402, 8.342, 24.003], [7.546, 3.1, 21.992], [10.178, 0.601, 14.439], [9.1, 4.432, 12.62], [2.019, 9.747, 16.85], [5.031, 0.358, 14.294], [7.395, 1.448, 15.331], [7.039, 3.763, 14.062], [8.835, 1.091, 20.119], [3.472, 3.187, 18.359], [3.61, 10.306, 18.206], [0.916, 10.111, 18.472], [7.104, 7.38, 14.605], [8.436, 6.168, 18.363], [0.805, 3.06, 18.26], [5.652, 2.237, 14.721], [8.647, 3.926, 15.954], [1.979, 7.549, 14.268], [2.099, 3.385, 16.046], [4.4, 3.669, 14.018], [7.602, 10.135, 16.318], [10.486, 2.871, 14.983], [1.732, 11.308, 15.745], [4.604, 2.09, 16.375]]}, "run_times": ["melt and quench of 2 cells with the learned potential PET-MAD, 64 runs (166 atoms): 2,729 to 7,114 s each on 4 vCPUs (AMD EPYC, Intel Xeon).", "r²SCAN relaxation, 127 runs (166 atoms): 375 to 3,554 s each on 16 vCPUs (AMD EPYC, Intel Xeon).", "HSE06 single point, 3 runs (166 atoms): 745 to 1,917 s each on 16 vCPUs (AMD EPYC, Intel Xeon)."]}